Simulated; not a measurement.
{"formula": "BaGdFe2O5", "space_group": "Pmma", "property": "magnetic ordering temperature, exchange couplings and magnons", "method": {"name": "r²SCAN linear response, with a classical Monte Carlo", "program": "The DFT code and UppASD 6.0.2"}, "notes": ["These values belong to the calculated collinear order, which may well not be the real one, and another order would have others.", "The spins are turned slightly, with all the electrons free to relax, and the energy is mapped on E = −Σ J e·e over pairs of unit vectors, so a positive J favours parallel spins.", "The response leaves out the U with which the crystal was relaxed.", "The Curie–Weiss temperature is much rougher than an ordering temperature, and can have the wrong sign where couplings compete.", "A coupling's neighbours are the number of such pairs that an atom of its first site has, on average.", "An element's sites are numbered as they come in the structure.", "The remaining notes are on the crystal's structure and ground state.", "In our tests on oxides, the gap in r²SCAN with a U missed measured ones by 0.5 eV on average, and was about as often too wide as too narrow.", "r²SCAN+U can choose the wrong magnetic order, or give one to a crystal that really has none."], "caution": "Some of these results are doubtful; see the notes after them.", "structure": {"cell": {"a": 8.117, "b": 3.861, "c": 7.597}, "sites": [["Ba", "2a", 0, 0, 0], ["Gd", "2c", 0, 0, 0.5], ["Fe", "2f", 0.25, 0.5, 0.2529], ["Fe", "2f", 0.25, 0.5, 0.7326], ["O", "2e", 0.25, 0, 0.3114], ["O", "2e", 0.25, 0, 0.6811], ["O", "2f", 0.25, 0.5, 0.0046], ["O", "4j", 0.0131, 0.5, 0.3087]], "relaxed_in": "r²SCAN+U (U = 2.5 eV on Fe)", "starting_structure": "a measured one from the Crystallography Open Database"}, "values": {"neel_temperature_K": 341, "mean_field_temperature_K": 580, "curie_weiss_temperature_K": -262, "model_keeps_the_order": true, "magnon_bandwidth_meV": 79, "mean_spins_with_what_they_induce_μB": {"Gd": 6.99, "Fe1": 4.65, "Fe2": 3.73}, "chief_couplings": [{"pair": "Gd–Fe2", "distance_Å": 3.31, "neighbours": 4, "spins": "half opposed", "J_meV": -2.6}, {"pair": "Gd–Fe1", "distance_Å": 3.37, "neighbours": 4, "spins": "half opposed", "J_meV": -1.5}, {"pair": "Fe1–Fe2", "distance_Å": 3.64, "neighbours": 1, "spins": "opposed", "J_meV": -11.9}, {"pair": "Fe1–Fe2", "distance_Å": 3.95, "neighbours": 1, "spins": "opposed", "J_meV": -6.5}, {"pair": "Fe1–Fe2", "distance_Å": 4.06, "neighbours": 2, "spins": "opposed", "J_meV": -15.7}, {"pair": "Gd–Gd", "distance_Å": 3.86, "neighbours": 2, "spins": "opposed", "J_meV": -0.3}, {"pair": "Fe1–Fe1", "distance_Å": 3.86, "neighbours": 2, "spins": "opposed", "J_meV": -56.7}, {"pair": "Fe2–Fe2", "distance_Å": 3.86, "neighbours": 2, "spins": "opposed", "J_meV": -30.7}, {"pair": "Fe2–Fe2", "distance_Å": 5.74, "neighbours": 2, "spins": "parallel", "J_meV": -4.9}]}, "ground_state": {"method": "r²SCAN+U", "program": "dft", "energy_above_hull_meV_per_atom": 12, "magnetic_order": "antiferromagnetic", "kind_of_order_is_decided_in_this_method": null}, "notes_on_the_results": {"notes": ["In this calculation it is an insulator, with a gap of 0.42 eV. That is judged on a k-mesh, between whose points so narrow a gap may close. The moment on O3 (0.16 μB) counts as induced, and not as a spin. Induced moments are by Hirshfeld's partitioning.", "All of one atom's couplings add up to: Gd +1.20, Fe1 +175, Fe2 +102 meV. In such a sum each counts as positive where it favours this order. The model fades them out between 7 and 14 Å, and each sum is of the faded ones, though the chief couplings are given whole. In the model, parallel spins lie 96 meV per spin above this order, with the structure held.", "This order isn't quite stable in the model, but cooling it in UppASD finds nothing that is lower by a thousandth of its energy.", "The magnons are from linear spin-wave theory without anisotropy, and a softer mode lies below the long waves, so no speed is given for them.", "The response is on a k-mesh of 54 points, with a smearing of 0.05 eV.", "With the same couplings, quantum spins that all had one S would have mean-field and Curie–Weiss temperatures (S + 1)/S times as large as these classical ones. But the model's moments differ in size, and if the real spins do too, no such factor holds.", "For Cr, Mn, Fe and Ni, r²SCAN's couplings are usually too strong (judging by Alaei et al., arXiv:2504.15764). Classical spins order too low, which partly hides that in the temperature.", "The remaining notes are on the crystal's structure and ground state.", "Whether the kind of order is decided isn't given, since it didn't pass our checks.", "The lowest calculated mixture of competing phases rests on the fitted energy of Fe, with which that metal's compounds are usually off by 0.1 eV for each of its atoms, and seldom by over 0.3. Alloys and other metal-rich compounds of Fe are left out in r²SCAN+U, and one of them might lower the mixture."]}, "run_times": {"this_property": ["r²SCAN single point (36 atoms, 36 k-points, spin-polarised, light settings): 45 s on 16 vCPUs (AMD EPYC).", "r²SCAN single point with exchange couplings (36 atoms, 54 k-points, spin-polarised): 11 min on 16 vCPUs (Intel Xeon).", "UppASD, classical Heisenberg Monte Carlo temperature scan with the model's ground state and spin waves (12 spins and 1,684 couplings per cell, supercells of some thousands of spins): 3.0 min on 2 vCPUs (AMD EPYC).", "Together these used 3.3 vCPU-hours."]}}